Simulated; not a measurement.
{"formula": "ScNiAl3", "space_group": "Pnma", "property": "orbital make-up of the electronic states", "method": {"name": "r²SCAN, with Löwdin's projections of the states", "program": "our DFT code", "known_error": "In our tests on 61 crystals, our DFT code and VASP agreed within 0.05 eV on a centre and 1 point on a share nine times in ten, but another choice of orbitals often changes a share by 10 to 60% of itself, and typically moves a centre by 0.1 eV, or by 0.3 for an early metal's d and 0.7 for a metal's p."}, "notes": ["Our DFT code projects the states on free atoms' orbitals, made orthogonal by Löwdin's method, and our own script averages over energy, so counts and shares are approximate.", "A shell's centre is the mean energy of the middle 80% of its filled states, over all its element's atoms, and its marks are the means around their 10% and 90% points. Its count includes its share of the bonds, so a formally empty shell has one too.", "Energies are from the Fermi level, and states are counted down to −12 eV, or −17 for Sc 3d and Al 3p. A shell may have gaps between its marks, so its centre is a mean and needn't be a level. Weight in a distant band can pull a mark far out, and the centre too.", "Densities of states are of both spins, and are converged to about 5%, except beside narrow peaks and in dips. Those at the Fermi level are averaged over about 0.1 eV, so beside a steep edge they take in its tail.", "The rest of the states lies in shells that aren't named, such as most elements' outer s, or in no orbital, as between the atoms. Most metals' empty p shells aren't projected on, so their neighbours' counts and shares take in part of that weight.", "The d shell of Sc is wide enough to take in part of the neighbours' states, so its weight in the filled states and at the Fermi level can be too high."], "values": {"filled_shells": {"Sc 3d": {"electrons_per_atom": 1.9, "centre_eV": -1.66, "lower_mark_eV": -4.8, "upper_mark_eV": -0.2}, "Ni 3d": {"electrons_per_atom": 8.9, "centre_eV": -2.54, "lower_mark_eV": -3.7, "upper_mark_eV": -1.3}, "Al 3p": {"electrons_per_atom": 2.3, "centre_eV": -3.48, "lower_mark_eV": -7.5, "upper_mark_eV": -0.7}}, "states_at_the_fermi_level_per_eV_per_atom": 0.45, "mean_states_per_eV_per_atom_in_ranges_from_the_fermi_level": {"−1.5 to 0 eV": 0.56, "−0.3 to 0 eV": 0.53, "0 to 0.3 eV": 0.39, "0 to 1.5 eV": 0.41}, "shares_at_the_fermi_level_percent": {"Sc 3d": 41, "Al 3p": 33, "Ni 3d": 15, "the rest": 11}, "states_at_the_fermi_level_per_eV_per_atom_of_its_element": {"Sc 3d": 0.91, "Ni 3d": 0.34, "Al 3p": 0.25}}, "structure": {"cell": {"a": 7.977, "b": 3.909, "c": 10.352}, "sites": [["Sc", "4c", 0.1883, 0.25, 0.0064], ["Ni", "4c", 0.1144, 0.25, 0.3586], ["Al", "4c", 0.0553, 0.25, 0.584], ["Al", "4c", 0.3521, 0.25, 0.718], ["Al", "4c", 0.3941, 0.25, 0.2906]], "relaxed_in": "r²SCAN", "starting_structure": "a calculated one from the Alexandria database"}, "ground_state": {"method": "r²SCAN", "program": "our DFT code", "energy_above_hull_meV_per_atom": 36, "magnetic_order": "none"}, "notes_on_the_results": {"notes": ["Within 1.5 eV of the Fermi level the density of states, per eV and atom and averaged over about 0.1 eV, is highest (0.77) at the lower end of that range. Within 1.5 eV of the Fermi level it is lowest (0.32) at +1.00 eV."]}, "run_times": {"this_property": ["Our DFT code, r²SCAN single point with density of states (20 atoms, 180 k-points, 1,071-point k-mesh for the density of states): 45 s on 16 vCPUs (AMD EPYC)."]}}